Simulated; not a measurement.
{"formula": "Lu2ZrO5", "space_group": "Cmcm", "property": "electronic permittivity and Born charges", "method": {"name": "HSE06 perturbation theory, with the ions held, on the structure from r²SCAN", "program": "dft", "known_error": "In our tests of HSE06 on 19 crystals without moments, the electronic permittivity was typically 2% from the measured one, and at worst 35% too low."}, "notes": ["Those differ slightly, which adds to the error of any difference between the runs, and can by itself fail a check.", "The indices and the reflectance, at normal incidence, hold well below the gap and above the vibrations, and the polarisability is by Clausius and Mossotti's relation. A single permittivity is a mean over directions, and the single index and the reflectance follow from the mean electronic permittivity. The principal indices are listed lowest first, and the birefringence is their spread.", "Tensors have x along a and y in the plane of a and b, and a Born tensor is that of the atom at its site's listed position, with a row for each direction of the field. An element's sites are numbered in the structure's order.", "The structure's stability wasn't tested in HSE06.", "The remaining notes are on the crystal's structure and ground state.", "The gap in r²SCAN is typically 20 to 30% too narrow, by our tests."], "caution": "Some of these results are doubtful; see the notes after them.", "structure": {"cell": {"a": 4.059, "b": 10.937, "c": 10.772}, "sites": [["Lu", "8f", 0, 0.1397, 0.0641], ["Zr", "4c", 0, 0.8201, 0.25], ["O", "4c", 0, 0.2556, 0.25], ["O", "8f", 0, 0.0481, 0.6182], ["O", "8f", 0, 0.2948, 0.5828]], "relaxed_in": "r²SCAN", "starting_structure": "a calculated one, made by putting other elements into a structure from the Materials Project or the Crystallography Open Database and relaxing it with the learned potential PET-OMat"}, "values": {"electronic_permittivity": 3.49, "refractive_index": 1.87, "principal_refractive_indices": [1.841, 1.865, 1.898], "birefringence": 0.057, "reflectance_below_the_gap": 0.092, "electronic_polarisability_Å3_per_formula_unit": 12.9, "electronic_permittivity_tensor": [[3.39, 0, 0], [0, 3.48, 0], [0, 0, 3.6]], "born_charges_e": [{"site": "Lu", "mean": 3.53, "tensor": [[3.34, 0, 0], [0, 3.76, 0.09], [0, 0.02, 3.48]]}, {"site": "Zr", "mean": 4.95, "tensor": [[4.63, 0, 0], [0, 4.37, 0], [0, 0, 5.85]]}, {"site": "O1", "mean": -2.43, "tensor": [[-3.61, 0, 0], [0, -1.54, 0], [0, 0, -2.13]]}, {"site": "O2", "mean": -2.41, "tensor": [[-0.98, 0, 0], [0, -3.23, -0.71], [0, -0.95, -3.01]]}, {"site": "O3", "mean": -2.38, "tensor": [[-2.87, 0, 0], [0, -1.95, 0.34], [0, 0.23, -2.33]]}]}, "ground_state": {"method": "r²SCAN", "program": "dft", "energy_above_hull_meV_per_atom": 37, "magnetic_order": "none"}, "notes_on_the_results": {"notes": ["The field's k-mesh was a little too coarse. So HSE06's response is corrected by two thirds of the change that r²SCAN shows from that mesh to a converged one, since HSE06's electronic permittivity changed by about that share in our tests. Uncorrected, the mean electronic permittivity is 3.47."]}, "run_times": {"this_property": ["HSE06 single point (16 atoms, 12 k-points): 14 s on 16 vCPUs (AMD EPYC).", "HSE06 DFPT permittivity and Born charges with their ground state (16 atoms, 12 k-points): 8.8 min on 16 vCPUs (AMD EPYC).", "r²SCAN DFPT permittivity and Born charges with their ground state (16 atoms, 12 k-points): 2.4 min on 4 vCPUs (AMD EPYC).", "r²SCAN DFPT permittivity and Born charges with their ground state (16 atoms, 48 k-points, further k-points of its own for the field's response): 57 s on 4 vCPUs (AMD EPYC 7R43).", "Together these used 2.6 vCPU-hours."]}}